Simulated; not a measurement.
{"formula": "Li7NpS6", "space_group": "R3", "property": "band gap", "method": {"name": "HSE06, without phonons or spin–orbit coupling", "program": "dft", "known_error": "We have no test on such magnets, and in our tests on four magnetic dioxides of actinides HSE06 missed the measured gap by 0.3 eV on average."}, "notes": ["The least direct gap is taken within one spin.", "HSE06's band edges were sought on its k-mesh, at points where the ground state's bands lie at or near their edges, and where its own levels pointed to a narrower gap. So a place that symmetry doesn't fix is usually taken from those bands, and is only rough.", "Spin–orbit coupling, which is left out, splits a partly filled f shell, and may change this gap markedly.", "Coordinates of k are in the reciprocal axes of the conventional cell.", "The remaining notes are on the crystal's structure and ground state.", "A partly filled 5f shell has several states in r²SCAN, and a calculation can end in one that is up to 0.1 eV per atom above the lowest, with another gap and another ranking of the magnetic orders.", "The ground state's moments on neptunium are the spins alone, without the orbital moments that spin–orbit coupling brings. The real moments on neptunium, and their order, may be quite different, or they may vanish.", "r²SCAN puts the filled 5f levels of neptunium too high and the empty ones too low, so the real gap may be much wider than r²SCAN's.", "r²SCAN can choose the wrong magnetic order, or give one to a crystal that really has none."], "caution": "The crystal's structure or ground state is in some doubt; see the notes after the results.", "structure": {"cell": {"a": 6.924, "c": 18.741}, "sites": [["Li", "3a", 0, 0, 0], ["Li", "9b", 0.0049, 0.7096, 0.5545], ["Li", "9b", 0.0091, 0.3691, 0.458], ["Np", "3a", 0, 0, 0.3396], ["S", "9b", 0.034, 0.6766, 0.0886], ["S", "9b", 0.0401, 0.3428, 0.9243]], "relaxed_in": "r²SCAN", "starting_structure": "a calculated one from the Alexandria database"}, "values": {"band_gap_eV": 1.97, "gap_type": "indirect", "valence_top_at": "near k = (0, 0, 1)", "conduction_bottom_at": "zone-boundary point k = (0.5, 0, 0.5)", "least_direct_gap_eV": 2.02, "least_direct_gap_at": "near k = (0.37, 0.23, 0.4)", "band_gap_with_spin_orbit_eV": null}, "ground_state": {"method": "r²SCAN", "program": "dft", "energy_above_hull_meV_per_atom": 58, "band_gap_eV": 0.88, "band_gap_with_spin_orbit_eV": 0.6, "magnetic_order": "ferromagnetic", "kind_of_order_is_decided_in_this_method": false}, "notes_on_the_results": {"notes": ["Both edges belong to the majority spin.", "HSE06 with spin–orbit coupling isn't set up here for magnets. The change that the coupling makes in r²SCAN would leave a gap of 1.69 eV, but what it does to this partly filled shell there needn't hold in HSE06.", "The remaining notes are on the crystal's structure and ground state.", "The magnetic order is undecided, since the lowest states are too close to rank with confidence.", "The gap depends on the order: in r²SCAN and on the same k-points, another state, with opposed spins and no net moment, has a gap that is 0.06 eV wider.", "A run with spin–orbit coupling can settle in several states, so it was started both afresh and from the saved density of a run without the coupling. The start from the density gives the values with the coupling, since it ended 165 meV per Np atom below the fresh start, which had no gap, or one under 0.05 eV. These starts can't rule out a still lower state. Each run that read the density was on the DFT code, and its time includes a repeat of the run that saved it."]}, "run_times": {"this_property": ["HSE06 single point with band energies, 2 runs (14 atoms, 3×3×3 k-mesh, bands at 6 k-points, spin-polarised): 2.8 to 6.6 min each on 16 vCPUs (Intel Xeon).", "PBEsol+U single point, 4 runs (14 atoms, 16 k-points, spin-polarised): 14 to 79 s each on 4 vCPUs (Intel Xeon), summing to 3.0 min.", "PBEsol+U search for the lowest filling of the orbitals (14 atoms, 16 k-points, spin-polarised, light settings): 4.5 min on 4 vCPUs (Intel Xeon).", "Together these used 3.0 vCPU-hours."]}}